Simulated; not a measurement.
{"formula": "AgZnMn4Se8", "space_group": "F-43m", "property": "relaxed structure and formation energy", "method": {"name": "r²SCAN", "program": "dft", "known_error": "On magnetic metals in our tests, it missed measured formation enthalpies by 0.08 eV per atom and volumes by 2% on average. Its competing phases and elements may have used one too. Put on one zero, their energies agreed within 0.13 meV per atom in nine of ten, but about one magnetic run in fifty ended in another state."}, "notes": ["A learned potential took the relaxation's first steps, and DFT finished it. No distortion of lower symmetry was looked for, except any that an order of spins or orbitals brings, so the crystal may be unstable against one.", "The hull is built from a list of measured and predicted phases of these elements, in the same method. Most of those were relaxed by a learned potential and then loosely by DFT, which in a few left the potential's cell as it was.", "In our tests the cohesive energies of 22 transition metals missed by 0.4 eV per atom on average, and a compound carries its elements' errors in proportion.", "The states at the Fermi level are averaged over about 0.1 eV.", "A label such as Se1 counts that element's sites, in the structure's order.", "Our list of phases has no other structure of this formula, so none was compared.", "Without a U, r²SCAN can turn an insulating sulfide or selenide with moments into a metal, as r²SCAN did GaV₄S₈ in our tests, though most such metals had no gap in HSE06 either.", "r²SCAN can give a metal moments that are too large, or that the real one lacks, and can choose the wrong order."], "caution": "Some of these results are doubtful; see the notes after them.", "values": {"formation_energy_eV_per_atom": -0.682, "energy_above_hull_meV_per_atom": 16, "cohesive_energy_eV_per_atom": 3.36, "band_gap_eV": 0.0, "states_at_fermi_level_per_eV_per_atom": 0.31, "unenhanced_sommerfeld_coefficient_mJ_per_K2_per_mol_of_atoms": 0.72, "density_g_per_cm3": 5.55, "volume_Å3_per_atom": 21.92, "magnetic_order": "ferromagnetic", "kind_of_order_is_decided_in_this_method": true, "net_moment_μB_per_formula_unit": 15.0, "dimensions_of_bonding": 3, "is_polar": false, "nearest_neighbours_Å": {"Zn–Se": 2.47, "Ag–Se": 2.54, "Mn–Se": 2.54}, "neighbours": {"Ag": "4 Se at 2.54 Å [AgSe₄ tetrahedron]", "Zn": "4 Se at 2.47 Å [ZnSe₄ tetrahedron]", "Mn": "6 Se (3 at 2.54 and 3 at 2.60 Å) [MnSe₆ octahedron, angles 84 to 95°]", "Se1": "1 Zn at 2.47 Å and 3 Mn at 2.60 Å", "Se2": "3 Mn at 2.54 Å and 1 Ag at 2.54 Å"}, "shortest_distances_of_other_pairs_Å": {"Mn–Mn": 3.76}, "lowest_mixture_of_other_formulas": [{"formula": "MnSe2", "space_group": "P-3m1", "share_of_atoms": 0.536, "formation_energy_eV_per_atom": -0.675, "structure_is_by_analogy": true}, {"formula": "MnSe", "space_group": "F-43m", "share_of_atoms": 0.214, "formation_energy_eV_per_atom": -0.94, "structure_is_from": "the Materials Project"}, {"formula": "ZnSe", "space_group": "F-43m", "share_of_atoms": 0.143, "formation_energy_eV_per_atom": -0.851, "structure_is_from": "the Materials Project"}, {"formula": "Ag2Se", "space_group": "P2_12_12_1", "share_of_atoms": 0.107, "formation_energy_eV_per_atom": -0.132, "structure_is_from": "the Materials Project"}], "energy_above_that_mixture_meV_per_atom": 16}, "structure": {"cell": {"a": 10.707}, "sites": [["Ag", "4a", 0, 0, 0], ["Zn", "4c", 0.25, 0.25, 0.25], ["Mn", "16e", 0.6258, 0.6258, 0.6258], ["Se", "16e", 0.3833, 0.3833, 0.3833], ["Se", "16e", 0.8628, 0.8628, 0.8628]], "relaxed_in": "r²SCAN", "before_relaxation": {"source": "a calculated one, made by putting other elements into a structure from the Materials Project or the Crystallography Open Database and relaxing it with the learned potential PET-OMat", "space_group": "F-43m", "cell": {"a": 10.739}, "sites": [["Ag", "4a", 0, 0, 0], ["Zn", "4c", 0.25, 0.25, 0.25], ["Mn", "16e", 0.6257, 0.6257, 0.6257], ["Se", "16e", 0.3846, 0.3846, 0.3846], ["Se", "16e", 0.8619, 0.8619, 0.8619]]}}, "notes_on_the_results": {"notes": ["Through its 4 Se, Ag shares corners with 12 Mn. Through its 4 Se, Zn shares corners with 12 Mn. Through its 6 Se, Mn shares edges with 6 Mn, and corners with 3 Ag and 3 Zn.", "The formation energy is relative to fcc Ag, hcp Zn, antiferromagnetic δ-Mn (lower in r²SCAN than its usual form) and trigonal Se.", "The MnSe₂ in the mixture lies 46 meV per atom below a measured form, which is in space group Pa-3 (COD 1010097).", "The MnSe in the mixture lies 40 meV per atom below its usual form, which is in space group Fm-3m (COD 1541251).", "The Mn ions lie on a symmetry axis and, by a rough count from the net moment, may have their d level partly filled, and no run started from a Jahn–Teller distortion that alternates from ion to ion. So r²SCAN could have missed a gap that needs such a distortion, or an order of the orbitals or charges."]}, "run_times": {"relaxation_and_ground_state": ["The learned potential PET-OMat, first guess at the structure, which DFT may not use (14 atoms): 11 s on 4 vCPUs (AMD EPYC).", "r²SCAN single point, 2 runs (14 atoms, spin-polarised): 15 s (3×3×3 k-mesh) and 30 s (6×6×6 k-mesh, light settings) on 4 vCPUs (AMD EPYC).", "r²SCAN single point, 7 runs (spin-polarised): from 18 s (14 atoms, 7×7×7 k-mesh) to 62 s (28 atoms, 108 k-points, light settings) on 16 vCPUs (AMD EPYC), summing to 5.1 min.", "r²SCAN relaxation, 3 runs (14 atoms, spin-polarised): from 21 s (5×5×5 k-mesh, 5 steps) to 80 s (7×7×7 k-mesh, 4 steps) on 16 vCPUs (AMD EPYC), summing to 2.6 min.", "r²SCAN single point with band energies, 2 runs (14 atoms, 7×7×7 k-mesh, spin-polarised): 22 s (bands at 2 k-points) and 43 s (bands at 47 k-points) on 16 vCPUs (AMD EPYC).", "Together these used 2.4 vCPU-hours."]}}